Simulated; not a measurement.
{"formula": "Ca2Au5Sn", "space_group": "I4mm", "property": "Mössbauer parameters", "of": {"nucleus": "119Sn"}, "method": {"name": "r²SCAN", "program": "dft", "known_error": "In our tests its isomer shifts missed 27 measured ones by 0.12 mm/s on average, and its splittings were typically a quarter off, and too large for tin(II)."}, "notes": ["The parameters are for atoms at rest. Velocities are for the γ ray of 23.87 keV. The splitting has the sign of eQVzz, for the excited level's tabulated quadrupole moment Q of −132 mb (Stone, IAEA, INDC(NDS)-0833, 2021).", "The isomer shift is against CaSnO₃ or SnO₂, from the density at the nucleus by a straight line that is fitted to the measured shifts of 27 sites. How well it ranks similar crystals hasn't been tested.", "Spin–orbit coupling is left out, which can move the gradients at and beside Au and Sn. In our tests it moved some heavy elements' by next to nothing, and Bi's in Bi₂Se₃ by over half."], "caution": "The crystal's structure or ground state is in some doubt; see the notes after the results.", "values": {"sites": {"Sn": {"isomer_shift_mm_per_s": 2.15, "quadrupole_splitting_mm_per_s": -0.27, "Vzz_1e21_V_per_m2": 3.27, "asymmetry": 0, "Vzz_axis": "along c (towards a neighbouring Au)"}}}, "structure": {"cell": {"a": 6.634, "c": 8.2}, "sites": [["Ca", "4b", 0, 0.5, 0], ["Au", "2a", 0, 0, -0.0027], ["Au", "8c", 0.2141, 0.2141, 0.7458], ["Sn", "2a", 0, 0, 0.3298]], "relaxed_in": "r²SCAN", "starting_structure": "a calculated one from the Alexandria database"}, "ground_state": {"method": "r²SCAN", "program": "dft", "energy_above_hull_meV_per_atom": 120, "magnetic_order": "none"}, "notes_on_the_results": {"notes": ["By Löwdin's projections, Sn's valence shell holds 1.62 s and 2.94 p electrons, of which the p orbital along the axis of Vzz holds 0.97 electrons, and the two across it 0.99 each on average. These counts move charge from anions to cations, so they compare only between sites with like neighbours, and to about 0.03 electron. In our tests an imbalance of under 0.2 electron followed the gradient poorly. In a few test crystals an s electron was worth about +3.6 mm/s of shift, and a p electron −0.4.", "The remaining notes are on the crystal's structure and ground state.", "The crystal's relaxation moved far from the starting structure."]}, "run_times": {"this_property": ["r²SCAN single point with electric field gradients (8 atoms, 13×13×13 k-mesh): 27 s on 16 vCPUs (Intel Xeon).", "r²SCAN single point with electric field gradients (8 atoms, 10×10×10 k-mesh): 64 s on 4 vCPUs (Intel Xeon).", "r²SCAN single point (8 atoms, 8×8×8 k-mesh): 46 s on 4 vCPUs (Intel Xeon).", "Together these used 15 vCPU-minutes."]}}